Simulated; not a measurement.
{"formula": "MgCuSb", "space_group": "F-43m", "property": "surface energy and work function", "of": {"face": "(1 1 0)", "termination": "MgCuSb, with MgCuSb at 2.19 Å beneath it as cut"}, "method": {"name": "r²SCAN on a slab", "program": "dft", "known_error": "In our r²SCAN tests, work functions were 0.2 eV too low on average and up to 0.7 (37 faces of 16 crystals), and five elements' mean surface energies within 21% of measurement; compounds' are untested."}, "notes": ["The surface stress is rough: in our test on one face of a metal, it went from 0.8 to 1.9 N/m with the mesh and the thickness.", "The cut breaks 14.8 Mg–Sb (3.09 Å), 7.4 Cu–Sb (2.68 Å) and 7.4 Mg–Cu (2.68 Å) bonds per nm², for the two new faces together.", "The slab is bare and stoichiometric. A learned potential (PET-OMat) chose its cut and starting positions, from which r²SCAN relaxed it. A reconstruction may have been missed, and no other thickness was tried.", "The values leave out spin–orbit coupling."], "structure": {"cell": {"a": 6.186}, "sites": [["Mg", "4a", 0, 0, 0], ["Cu", "4c", 0.25, 0.25, 0.25], ["Sb", "4b", 0.5, 0.5, 0.5]], "relaxed_in": "r²SCAN", "starting_structure": "a measured one from the Crystallography Open Database", "slab": {"atoms": 21, "thickness_A": 15.3, "surface_cell": {"a": 4.37, "b": 6.19, "gamma": 90.0}}}, "values": {"surface_energy_J_per_m2": 0.83, "work_function_eV": 3.92, "tensile_surface_stress_averaged_over_directions_N_per_m": 1.3, "outer_atoms_move_out_from_slab_middle_A": {"Mg": -0.06, "Cu": -0.13, "Sb": 0.11}}, "ground_state": {"method": "r²SCAN", "program": "dft", "energy_above_hull_meV_per_atom": 0, "magnetic_order": "none"}, "run_times": {"this_property": ["The learned potential PET-OMat, first guess at the structure, which DFT may not use (3 atoms): 11 s on 4 vCPUs (AMD EPYC).", "The learned potential PET-OMat, screening and relaxations of candidate slabs, 3 runs (at most 112 atoms): from 21 s (1 face) to 81 s (7 faces) on 16 vCPUs (Intel Xeon), summing to 2.2 min.", "r²SCAN relaxation in a fixed cell, 4 runs (cell with vacuum): from 14 s (12 atoms, 81 k-points, 4 steps) to 55 s (24 atoms, 45 k-points, 5 steps) on 16 vCPUs (AMD EPYC), summing to 2.8 min.", "r²SCAN single point, 3 runs (cell with vacuum): from 41 s (21 atoms, 117 k-points) to 76 s (24 atoms, 104 k-points) on 16 vCPUs (AMD EPYC), summing to 2.8 min.", "r²SCAN single point, 5 runs: from 33 s (12 atoms, 169 k-points, cell with vacuum) to 2.7 min (6 atoms, 1,976 k-points) on 4 vCPUs (AMD EPYC), summing to 6.3 min.", "Together these used 2.5 vCPU-hours.", "These runs were for 4 cuts of its faces together."]}}